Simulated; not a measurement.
{"formula": "YFeO3", "space_group": "Pnma", "property": "the optical frequencies, with the atoms that move in each", "method": {"name": "lattice dynamics at Γ, starting from the crystal as relaxed in r²SCAN+rVV10", "program": "our DFT code", "run_in": "r²SCAN+rVV10", "as_run": ["Our DFT code calculated the vibrations at Γ from displacements in r²SCAN+rVV10, for the relaxed crystal, in its magnetic order."], "in_general": "The harmonic frequencies at the zone centre of the primitive cell are calculated in the ground state's own method and magnetic order, for a metal or an insulator. They leave out the longitudinal shift, anharmonicity and the rest of the zone, so they can't show that a crystal is stable. Against 15 or more crystals' measurements, r²SCAN's and HSE06's highest frequency was typically 2 or 3% off, more if soft. Our DFT code gives the force constants, or VASP the forces on displaced atoms, from which our own scripts take them. The scripts impose the crystal's symmetry and the acoustic sum rule, and find the modes."}, "notes": ["Our DFT code calculated the vibrations at Γ from displacements in r²SCAN+rVV10, for the relaxed crystal, in its magnetic order."], "structure": {"cell": {"a": 5.591, "b": 7.574, "c": 5.253}, "sites": [["Y", "4c", 0.0704, 0.25, 0.4809], ["Fe", "4a", 0, 0, 0], ["O", "4c", 0.4611, 0.25, 0.611], ["O", "8d", 0.1953, 0.5569, 0.692]], "relaxed_in": "r²SCAN+rVV10", "starting_structure": "a measured one from the Crystallography Open Database"}, "values": {"lowest_optical_vibration_at_Γ_in_cm⁻¹": 98, "highest_vibration_at_Γ_without_the_longitudinal_shift_in_cm⁻¹": 633}, "notes_on_the_results": {"notes": ["Optical vibrations at Γ in cm⁻¹, each with the element that has the largest share of its kinetic energy: 98 (63% Y), 121 (65% Y), 134 (62% Y), 146 (95% Y), 151 (94% Y), 160 (84% Fe), 165 (91% Y), 168 (61% Fe), 173 (46% O), 180 (78% Y), 181 (70% Y), 196 (89% Fe), 201 (47% Y), 209 (68% Fe), 217 (95% Y), 232 (62% O), 241 (54% O), 241 (60% Fe), 254 (75% Fe), 269 (82% O), 276 (78% O), 286 (69% Fe), 303 (75% Fe), 303 (85% Fe), 307 (67% O), 311 (48% Fe), 314 (95% O), 326 (91% O), 335 (92% O), 341 (99% O), 348 (86% O), 351 (42% Fe), 357 (81% O), 358 (94% O), 359 (97% O), 365 (63% Fe), 403 (83% O), 405 (100% O), 413 (100% O), 416 (98% O), 429 (86% O), 430 (96% O), 470 (100% O), 489 (95% O), 492 (98% O), 495 (98% O), 495 (100% O), 509 (98% O), 522 (98% O), 524 (95% O), 534 (97% O), 538 (86% O), 542 (100% O), 551 (97% O), 598 (96% O), 605 (100% O), 633 (100% O). In a polar crystal these are the transverse frequencies.", "Each element's frequency in cm⁻¹, if one of its atoms moved in every primitive cell, all in step, with the other atoms held, as a root mean square over sites and directions: Y 197, Fe 262 and O 425. The root mean square of all the frequencies at Γ, with the three acoustic ones as zero, is 361 cm⁻¹."]}, "run_times": {"this_calculation": ["Our DFT code, r²SCAN+rVV10 finite-difference Γ-point phonons with their ground state (20 atoms, 72 k-points, spin-polarised): 23 min on 16 vCPUs (Intel Xeon)."]}}